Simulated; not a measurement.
{"formula": "Sc2MgFeC", "space_group": "P4/mmm", "property": "orbital make-up of the electronic states", "method": {"name": "r²SCAN, with Löwdin's projections of the states", "program": "our DFT code", "known_error": "In our tests on 61 crystals, our DFT code and VASP agreed within 0.05 eV on a centre and 1 point on a share nine times in ten, but another choice of orbitals often changes a share by 10 to 60% of itself, and typically moves a centre by 0.1 eV, or by 0.3 for an early metal's d and 0.7 for a metal's p."}, "notes": ["Our DFT code projects the states on free atoms' orbitals, made orthogonal by Löwdin's method, and our own script averages over energy, so counts and shares are approximate.", "A shell's centre is the mean energy of the middle 80% of its filled states, over all its element's atoms, and its marks are the means around their 10% and 90% points. Its count includes its share of the bonds, so a formally empty shell has one too.", "Energies are from the Fermi level, and states are counted down to −12 eV, or −17 for Sc 3d and C 2p. A shell may have gaps between its marks, so its centre is a mean and needn't be a level. Weight in a distant band can pull a mark far out, and the centre too.", "Densities of states are of both spins, and are converged to about 5%, except beside narrow peaks and in dips. Those at the Fermi level are averaged over about 0.1 eV, so beside a steep edge they take in its tail.", "The rest of the states lies in shells that aren't named, such as most elements' outer s, or in no orbital, as between the atoms. Most metals' empty p shells aren't projected on, so their neighbours' counts and shares take in part of that weight.", "The d shell of Sc is wide enough to take in part of the neighbours' states, so its weight in the filled states and at the Fermi level can be too high.", "The remaining notes are on the crystal's structure and ground state.", "r²SCAN puts the magnetic metals Cr, Fe and Co too low in energy beside many of their compounds, so one that has been made can seem unstable, most of all where that element is among its competing phases.", "r²SCAN can give a metal moments that are too large, or that the real one lacks, and can choose the wrong order."], "structure": {"cell": {"a": 4.661, "c": 3.748}, "sites": [["Sc", "2e", 0, 0.5, 0.5], ["Mg", "1a", 0, 0, 0], ["Fe", "1c", 0.5, 0.5, 0], ["C", "1d", 0.5, 0.5, 0.5]], "relaxed_in": "r²SCAN", "starting_structure": "a calculated one from the Alexandria database"}, "values": {"filled_shells": {"Sc 3d": {"electrons_per_atom": 2.0, "centre_eV": -1.73, "lower_mark_eV": -5.1, "upper_mark_eV": -0.3}, "Fe 3d": {"electrons_per_atom": 6.7, "centre_eV": -2.36, "lower_mark_eV": -4.5, "upper_mark_eV": -0.7}, "C 2p": {"electrons_per_atom": 3.6, "centre_eV": -3.47, "lower_mark_eV": -5.2, "upper_mark_eV": -1.6}}, "states_at_the_fermi_level_per_eV_per_atom": 0.32, "mean_states_per_eV_per_atom_in_ranges_from_the_fermi_level": {"−1.5 to 0 eV": 0.68, "−0.3 to 0 eV": 0.46, "0 to 0.3 eV": 0.38, "0 to 1.5 eV": 0.69}, "shares_at_the_fermi_level_percent": {"Sc 3d": 56, "Fe 3d": 22, "C 2p": 3, "the rest": 19}, "states_at_the_fermi_level_per_eV_per_atom_of_its_element": {"Sc 3d": 0.45, "Fe 3d": 0.35, "C 2p": 0.051}}, "ground_state": {"method": "r²SCAN", "program": "our DFT code", "energy_above_hull_meV_per_atom": 96, "magnetic_order": "antiferromagnetic"}, "notes_on_the_results": {"notes": ["Within 1.5 eV of the Fermi level the density of states, per eV and atom and averaged over about 0.1 eV, is highest (1.42) at +1.45 eV. Within 1.5 eV of the Fermi level it is lowest (0.30) at +0.05 eV."]}, "run_times": {"this_property": ["Our DFT code, r²SCAN single point with density of states (10 atoms, 8×8×8 k-mesh, 14×14×14 k-mesh for the density of states, spin-polarised): 36 s on 16 vCPUs (AMD EPYC)."]}}